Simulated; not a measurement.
{"formula": "Ag5CuBr12", "space_group": "P-1", "property": "a calculation that gave no result", "of": {"calculation": "a fit to the energies of spin orders", "settings": {"transition": "Néel"}}, "method": {"name": "a fit to the energies of spin orders, for the crystal as relaxed in r²SCAN+U+rVV10 (U = 3 eV on Cu)", "program": "The DFT code for the ground state"}, "notes": ["The remaining notes are on the crystal's structure and ground state.", "In our tests on five chlorides and bromides, the gap in r²SCAN with a U was up to 1.5 eV too narrow.", "r²SCAN+U+rVV10 can choose the wrong magnetic order, or give one to a crystal that really has none.", "Where Cu is beyond divalent, the gap and the moments can be false: r²SCAN with a U gave both to LaCuO₃, whose films are paramagnetic metals (Wang et al., arXiv:2504.07369, 2025)."], "caution": "The crystal's structure or ground state is in some doubt; see the notes after the results.", "structure": {"cell": {"a": 6.63, "b": 6.609, "c": 12.385, "alpha": 98.97, "beta": 94.41, "gamma": 66.91}, "sites": [["Ag", "1a", 0, 0, 0], ["Ag", "2i", 0.3319, 0.8313, 0.5001], ["Ag", "2i", 0.331, 0.3309, -0.0015], ["Cu", "1g", 0, 0.5, 0.5], ["Br", "2i", 0.0339, 0.7379, 0.3784], ["Br", "2i", 0.0491, 0.3275, 0.1297], ["Br", "2i", 0.2739, 0.5734, 0.6234], ["Br", "2i", 0.2868, 0.0048, 0.8685], ["Br", "2i", 0.3804, 0.6584, 0.1283], ["Br", "2i", 0.3654, 0.0955, 0.3734]], "relaxed_in": "r²SCAN+U+rVV10 (U = 3 eV on Cu)", "starting_structure": "a calculated one from the Alexandria database"}, "ground_state": {"method": "r²SCAN+U+rVV10", "program": "dft", "energy_above_hull_meV_per_atom": 15, "magnetic_order": "antiferromagnetic"}, "notes_on_the_results": {"notes": ["The calculation in r²SCAN+U+rVV10 (U = 3 eV on Cu) gave no ordering temperature. The couplings were to be fitted to the energies of collinear orders. 15 runs were made, in cells of up to 36 atoms, of which 3 are left out, for moments that changed their sizes or directions. The k-meshes have 20 to 48 points. The order's distortion, which is averaged out of the structure, is left out of these runs too. It lowers the calculated order, so the model can understate that order's stability and its ordering temperature. That leaves too few to fix the couplings, so there are no values. Spins that turn over or change size with their order don't follow a Heisenberg model.", "The remaining notes are on the crystal's structure and ground state.", "In its magnetic order, a distortion shifts atoms by up to 0.02 Å, which is averaged out in the structure that is given."]}, "run_times": {"this_calculation": ["r²SCAN+U+rVV10 single point, 15 runs (spin-polarised): from 24 s (18 atoms, 48 k-points) to 92 s (36 atoms, 24 k-points) on 16 vCPUs (Intel Xeon), summing to 14 min."]}}